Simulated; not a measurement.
{"property": "adsorption energy", "adsorbate": "H2", "adsorbate_name": "hydrogen", "adsorbate_formula": "H2", "surface": "Ir(111), with a quarter layer of O in fcc hollows (2×2)", "series": ["Adsorption of light diatomic gases on Ir(111), with a quarter layer of O in fcc hollows (2×2), changing the molecule", "Adsorption of H2 on metals with adsorbed O, changing the metal, with its usual cover of O"], "definition": "The energy of the slab with one adsorbate, less those of the relaxed clean slab and the free adsorbate, so that a negative one means binding. It has no zero-point, thermal or spin–orbit term.", "method": "Plane-wave PAW DFT, with a dipole correction and Gaussian smearing of 0.2 eV, extrapolated to none. r²SCAN+rVV10 relaxed the slabs at a cutoff of 570 eV with a shifted 2×2 mesh, and their energies are single points with a shifted 3×3 mesh. rev-vdW-DF2, vdW-DF2 and RPBE each relaxed the lowest structure and its references again, with no search of its own (so a looser form may be lower in it) and with the slab scaled to its own lattice, at 510 eV (570 for vdW-DF2). The free adsorbate is in a box, at Γ with 0.01 eV of smearing. The DFT code's cutoffs are the middle of a smooth edge, and its single points have its search for lower electronic states. The slab's runs have no spin.", "slab": "The slab was cut from the bulk crystal, with 4 atomic layers. The lowest 2 are held at the bulk's places. Its cell has 64 Ir and 4 O, and one adsorbate on one side, which is 0.98 per nm².", "search": "The learned potential PET-MAD with D3 and another learned potential proposed poses from 208 starts and 24 further moves. DFT took a few steps in 16 trials, and went on to relax 12. The search was for the whole molecule, and didn't look for its reactions, whose products may lie much lower. Starts were put in contact, so a barrier may lie between the gas and a structure here.", "known_errors": "This sort of face wasn't checked against measurements. On others r²SCAN+rVV10 mostly bound small adsorbates too strongly, with mean errors of 23% for atoms, radicals and CO on bare metals, 31% for other molecules there and 41% on bare conducting compounds. Against the RPA on its own structures, on Cu, Ru, Mo and TiN, r²SCAN+rVV10 bound molecules more strongly by 0.42 eV on average (44%, in 38 cases), and atoms and radicals by 0.45 eV (12%, in 17). rev-vdW-DF2 did so by 21% and 13%. In 70 random cases, two searches that were at least as thorough as this one differed by over 0.05 eV in five (by up to 1.2 eV, or about 50%), and in a sixth only one of them found a minimum with the molecule whole. So a lower structure is missed in a few per cent or more. In 25 cases, 1.3 to 2 times the area moved the energy by 0.02 eV on average (1%), and 0.19 at most. On ten metallic faces two more held layers moved CO's and O's energies by 0.06 eV on average (2%), and by 0.13 at most. ", "outcome": "No start stayed whole when DFT relaxed it, even one that began with no bond to the surface, so there is no value for the whole adsorbate. The rest is for the lowest product of those starts or of the same at other sites, which needn't be the lowest that there is.", "energy_of_that_product_eV": {"r²SCAN+rVV10": -0.89, "rev-vdW-DF2": -0.68, "vdW-DF2": -0.11, "RPBE": -0.43}, "agreement": "The 4 functionals agree on the sign. They span 0.78 eV, or 88% of r²SCAN+rVV10's value.", "in_r²SCAN+rVV10": {"geometry": {"about": "A bond here is a distance within 0.4 Å of the sum of two covalent radii, or 0.3 Å with H.", "binding": "It is split into 2 × H (bonded to the surface's Ir). Within the adsorbate 1 H–H bond opened.", "bonds_to_the_surface": {"adsorbate H to surface Ir": {"ang": [1.58, 1.78], "bond_index_ICOBI": [0.61, 0.27]}, "adsorbate H to surface Ir (which had 1 O among its neighbours)": {"ang": [1.92, 1.92], "bond_index_ICOBI": [0.19, 0.19]}}, "height_of_its_lowest_H_over_the_outermost_O_ang": -0.19, "largest_move_in_the_slab_but_for_H_ang": {"Ir": 0.13}, "shortest_distance_to_its_periodic_images_ang": 9.32}, "rVV10's_term_within_the_whole_eV": -0.09, "bader_charges_e": {"net_on_the_adsorbate's_atoms": -0.13, "at_its_closest_bonds_before_and_after": {"surface Ir": [-0.06, 0.01], "adsorbate H": [0.0, -0.04], "surface Ir (which had 1 O among its neighbours)": [0.23, 0.26]}}, "dipole_of_the_free_adsorbate_debye": 0.0, "work_function_clean_and_covered_eV": [5.76, 5.75], "d_band_centre_of_the_clean_site_from_the_fermi_level_eV": {"Ir": -2.27}, "structure": {"about": "In Å, from the slab's nearest atom, with z along the outward normal.", "cell_ang": [[10.844, 0.0, 0.0], [-5.422, 9.391, 0.0], [0.0, 0.0, 25.0]], "adsorbate": ["H 1.29 -0.75 0.97", "H -0.29 0.17 1.54"], "nearest_atoms_of_the_slab": ["Ir 0.00 0.00 0.00", "Ir 2.79 -0.07 -0.04", "Ir 1.45 -2.38 -0.04", "O 2.76 1.59 1.16", "O 0.00 -3.18 1.16", "O -2.69 1.55 1.14", "Ir -1.27 2.38 -0.05", "Ir -2.70 -0.09 -0.05", "Ir 1.34 2.38 -0.05", "Ir -1.39 -2.35 -0.05", "Ir 4.07 -2.35 -0.06", "Ir 1.39 0.76 -2.29", "Ir 0.04 -1.58 -2.29", "Ir 2.74 -1.58 -2.27"]}}, "as_the_other_functionals_relaxed_it": {"rev-vdW-DF2": {"lattice_longer_by_percent": 0.6, "bond_from_its_H_to_Ir_ang": 1.6}, "vdW-DF2": {"lattice_longer_by_percent": 4.0, "bond_from_its_H_to_Ir_ang": 1.6}, "RPBE": {"lattice_longer_by_percent": 1.4, "bond_from_its_H_to_Ir_ang": 1.59}}, "orbital_levels_from_the_vacuum_eV": {"about": "An empty level within 1.2 eV of the vacuum is left out.", "r²SCAN+rVV10": {"free_adsorbate": {"highest_filled": -10.78}}}, "runs_below": "They are those on the slab with its adsorbate, and any that ran out of memory. The references' had like inputs, and are left out with their warnings. The first steps were stopped after six on purpose, which the DFT code can call a failure.", "run_times": ["relaxations with a learned potential, and not DFT (70 atoms): 25 s on one shared H100.", "search for poses with the learned potential PET-MAD-S 1.6.0 and D3 (70 atoms): 543 s on 16 vCPUs (AMD EPYC).", "r²SCAN+rVV10 first steps from several poses in the DFT code, 5 runs (70 atoms): 189 to 847 s each on 8 vCPUs (AMD EPYC).", "r²SCAN+rVV10 relaxation, 12 runs (70 atoms): 460 to 1,153 s each on 8 vCPUs (AMD EPYC, Intel Xeon).", "r²SCAN+rVV10 single point (70 atoms): 1,080 s on 8 vCPUs (AMD EPYC).", "rev-vdW-DF2 relaxation (70 atoms): 129 s on 8 vCPUs (AMD EPYC).", "rev-vdW-DF2 single point (70 atoms): 147 s on 8 vCPUs (AMD EPYC).", "vdW-DF2 relaxation (70 atoms): 262 s on 8 vCPUs (AMD EPYC).", "vdW-DF2 single point (70 atoms): 146 s on 8 vCPUs (AMD EPYC).", "RPBE relaxation (70 atoms): 124 s on 8 vCPUs (AMD EPYC).", "RPBE single point (70 atoms): 124 s on 8 vCPUs (AMD EPYC)."]}